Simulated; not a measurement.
{"formula": "NbAu4", "space_group": "I4/mmm", "property": "orbital make-up of the electronic states", "method": {"name": "r²SCAN, with Löwdin's projections of the states", "program": "our DFT code", "known_error": "In our tests on 61 crystals, our DFT code and VASP agreed within 0.05 eV on a centre and 1 point on a share nine times in ten, but another choice of orbitals often changes a share by 10 to 60% of itself, and typically moves a centre by 0.1 eV, or by 0.3 for an early metal's d and 0.7 for a metal's p."}, "notes": ["Our DFT code projects the states on free atoms' orbitals, made orthogonal by Löwdin's method, and our own script averages over energy, so counts and shares are approximate.", "A shell's centre is the mean energy of the middle 80% of its filled states, over all its element's atoms, and its marks are the means around their 10% and 90% points. Its count includes its share of the bonds, so a formally empty shell has one too.", "Energies are from the Fermi level, and states are counted down to −12 eV, or −17 for Nb 4d. A shell may have gaps between its marks, so its centre is a mean and needn't be a level. Weight in a distant band can pull a mark far out, and the centre too.", "Densities of states are of both spins, and are converged to about 5%, except beside narrow peaks and in dips. Those at the Fermi level are averaged over about 0.1 eV, so beside a steep edge they take in its tail.", "The rest of the states lies in shells that aren't named, such as most elements' outer s, or in no orbital, as between the atoms. Most metals' empty p shells aren't projected on, so their neighbours' counts and shares take in part of that weight.", "These states are calculated without spin–orbit coupling, which would split Au 5d."], "caution": "The crystal's structure or ground state is in some doubt; see the notes after the results.", "structure": {"cell": {"a": 2.922, "c": 20.506}, "sites": [["Nb", "2a", 0, 0, 0], ["Au", "4e", 0, 0, 0.1995], ["Au", "4e", 0, 0, 0.4029]], "relaxed_in": "r²SCAN", "starting_structure": "a calculated one from the Alexandria database"}, "values": {"filled_shells": {"Nb 4d": {"electrons_per_atom": 4.3, "centre_eV": -2.42, "lower_mark_eV": -6.0, "upper_mark_eV": -0.3}, "Au 5d": {"electrons_per_atom": 9.7, "centre_eV": -4.54, "lower_mark_eV": -6.4, "upper_mark_eV": -2.4}}, "states_at_the_fermi_level_per_eV_per_atom": 0.47, "mean_states_per_eV_per_atom_in_ranges_from_the_fermi_level": {"−1.5 to 0 eV": 0.53, "−0.3 to 0 eV": 0.49, "0 to 0.3 eV": 0.45, "0 to 1.5 eV": 0.43}, "shares_at_the_fermi_level_percent": {"Nb 4d": 51, "Au 5d": 21, "the rest": 28}, "states_at_the_fermi_level_per_eV_per_atom_of_its_element": {"Nb 4d": 1.2, "Au 5d": 0.12}}, "ground_state": {"method": "r²SCAN", "program": "our DFT code", "energy_above_hull_meV_per_atom": 3, "magnetic_order": "none"}, "notes_on_the_results": {"notes": ["Within 1.5 eV of the Fermi level the density of states, per eV and atom and averaged over about 0.1 eV, is highest (0.71) at the lower end of that range. Within 1.5 eV of the Fermi level it is lowest (0.36) at +1.25 eV.", "The remaining notes are on the crystal's structure and ground state.", "Learned potentials relaxed some other structures of this formula and put them higher, and DFT didn't calculate them, so one may still be lower."]}, "run_times": {"this_property": ["Our DFT code, r²SCAN single point with density of states (5 atoms, 12×12×12 k-mesh, 23×23×23 k-mesh for the density of states): 18 s on 16 vCPUs (AMD EPYC)."]}}